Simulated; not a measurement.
{"film": "amorphous Ga₂O₃", "defect": "an oxygen vacancy", "method": "Plane-wave PAW DFT in VASP 6.6.1, with the potentials In_d, Ga_d_GW, Zn, O and H, at 450 eV, in a periodic amorphous cell of about 72 metal atoms, made self-consistent at the one k-point (¼, ¼, ¼). Each run begins with a rough one in PBEsol, which in a charged cell gives a BRMIX warning, as it starts from neutral atoms. Every run is a single point at a structure that r²SCAN relaxed in our DFT code, in a cell that a learned potential had quenched. A defect's structure is a minimum from a search about one site. It needn't be the lowest there, nor its charge the stable one. The cell has one defect for about 100 O, and a uniform background cancels any charge. Its O are matched to the perfect film's by the least movement, which also names any vacant site, and a distance from the defect is from the nearest of that site and its H. The O K edge is the absorption of X-rays by one O's 1s electron, in the dipole approximation, as the mean of three polarisations. The cell is made self-consistent, without spin, with a whole 1s electron or half of one taken from that O and from the cell, in the meta-GGA r²SCAN or LAK. With that density held, the empty levels are found at four special k-points. A line's energy is its level, plus the cost in total energy of the whole hole in the same functional, plus one constant for each method, which puts crystalline ZnO's highest peak at 537.6 eV, the median of seven published spectra, which span 1.1 eV. Lines are Gaussians, 1 eV wide at half height, and there are no vibrations or excitations of a second electron. Everything is for 528 to 548 eV. The edge is where the cross-section first reaches 0.25 Mb, the mean energy is weighted by it, and a peak is a maximum that stands out by 3% of the highest. An initial-state shift is the depth of r²SCAN's 1s level with no hole, less the mean in the perfect cell. For that, the levels of the half of the atoms that lie furthest from the defect are aligned with the perfect cell's. The O is the hydroxyl's, or at a vacancy the one within 4 Å whose level the vacancy changes most, up or down. It's compared with the O at the same site of the perfect film. A film's spectrum would be the mean over all its O. In, Ga and Zn count as bonded to O within 2.65, 2.35 and 2.5 Å, and to H within 2.45, 2.2 and 2.25, and H to O within 1.3.", "film's_making": "The film is modelled by 8 cubic, periodic and stoichiometric cells of 180 atoms, with no surface and no hydrogen of their own. A learned potential cooled each from a melt, at 10 K/ps from 1,900 to 700 K, at no pressure. r²SCAN relaxed the cells to zero pressure, though a cube keeps a shear stress of about 1 GPa, and aged them: it put a vacancy (neutral, and +2) or a proton at each O, or a hydride beside each metal atom, relaxed, undid that and relaxed again, and kept any form that was over 0.04 eV lower with no O–O or metal–metal bond. A wider search can still find lower ones. A sputtered or ALD film isn't made so, and its structure may differ.", "known_errors": "At three sites in r²SCAN with a whole hole, a 3×3×3 mesh in place of the four k-points changed the cross-section by 1% on average, and moved the edge and peaks by at most 0.1 eV, though a faint peak can come or go. No larger cell was tried, and no second code has repeated a spectrum.", "lab_check": "Six measured peaks of crystalline β-Ga₂O₃, In₂O₃ and Mg(OH)₂ were compared with our nearest ones. On the scale that we had fixed beforehand, from the highest peaks of ZnO and MgO, r²SCAN's with a whole hole were 1.0 eV off on average, or 30% of the peaks' spacing, which misses our bar of 15%. That matched different peaks of MgO, so after seeing the spectra we set the scale here on ZnO alone. On it the miss is 0.5 eV (15%) with a whole hole in either functional, which is no fresh test. Half a hole does as well on the oxides, but gives no separate first peak in the hydroxide. The heights weren't checked, and we found no measured spectrum of a film like these or of a defect.", "series": "O K edges: oxygen vacancies in amorphous Ga₂O₃", "cell": {"name": "cell 5, site 112", "atoms_with_no_defect": "Ga72 O108", "side_Å": 12.87, "film's_density_g/cm³": 5.26}, "charge": "0", "metals_about_the_vacant_site_in_the_perfect_film": "Ga3", "atoms_within_4_Å_of_the_defect_or_described_below,_by_their_numbers_in_this_cell,_xyz_in_Å": "the vacant site: 0.00 0.00 0.00; Ga 19: -1.23 -0.28 0.65; Ga 11: 0.94 1.37 0.06; O 141: -0.19 1.50 -1.79; O 77: -2.13 -0.66 -1.01; Ga 56: -0.89 -0.20 -2.33; O 109: -1.37 -2.08 1.16; O 148: 0.67 -1.26 -2.44; O 91: 1.79 1.35 1.83; O 157: 0.31 3.14 0.27; O 145: -2.66 0.31 1.79; O 146: 2.67 1.80 -0.75; Ga 38: -1.25 2.95 -0.88; Ga 32: 0.11 -3.14 1.22; Ga 23: 1.64 -2.67 -1.67; O 84: 3.15 -1.68 -1.04; O 178: 1.14 -3.60 -0.17; O 79: -2.84 1.99 -1.59; O 156: 3.11 -1.34 1.80", "O": "atom 145", "is": "the most changed O within 4 Å", "neighbours_(and_how_many_O_each_metal_has)": "Ga at 1.87 Å (4 O), Ga at 1.91 Å (4 O), Ga at 1.92 Å (3 O)", "from_the_defect_Å": 3.22, "in_the_perfect_film": "Ga at 1.82 Å (4 O), Ga at 1.89 Å (4 O), Ga at 1.93 Å (4 O)", "moved_from_there_Å": 0.11, "initial-state_shift_in_r²SCAN_eV": 0.3, "of_which_the_change_from_the_perfect_film_eV": -0.38, "absorption_in_the_perfect_film": {"cross-section_in_Mb_at_every_0.5_eV_from_528_eV": {"r²SCAN, whole hole": "0.00 0.00 0.00 0.00 0.00 0.00 0.00 0.00 0.03 0.10 0.20 0.50 0.94 1.14 1.05 0.91 0.89 0.93 0.95 1.01 1.17 1.10 0.82 0.63 0.55 0.54 0.52 0.46 0.39 0.37 0.37 0.34 0.30 0.29 0.33 0.33 0.33 0.37 0.38 0.37 0.37", "r²SCAN, half a hole": "0.00 0.00 0.00 0.00 0.00 0.00 0.00 0.01 0.03 0.08 0.19 0.38 0.66 0.88 0.89 0.87 1.02 1.07 0.97 1.07 1.30 1.36 1.15 0.92 0.84 0.83 0.75 0.63 0.54 0.52 0.49 0.40 0.37 0.39 0.40 0.37 0.40 0.42 0.42 0.41 0.41", "LAK, whole hole": "0.00 0.00 0.00 0.00 0.00 0.00 0.00 0.01 0.05 0.12 0.23 0.52 0.91 1.05 0.99 0.93 0.91 0.88 0.87 0.95 1.14 1.08 0.80 0.61 0.53 0.52 0.51 0.44 0.37 0.35 0.36 0.34 0.30 0.29 0.32 0.33 0.32 0.36 0.37 0.37 0.36"}, "peaks_in_eV_(and_Mb)": {"r²SCAN, whole hole": "534.5 (1.14), 538.1 (1.19)", "r²SCAN, half a hole": "534.7 (0.90), 536.3 (1.08), 538.3 (1.37)", "LAK, whole hole": "534.5 (1.05), 538.2 (1.17)"}, "edge_eV": {"r²SCAN, whole hole": 533.12, "r²SCAN, half a hole": 533.2, "LAK, whole hole": 533.06}, "mean_energy_eV": {"r²SCAN, whole hole": 538.86, "r²SCAN, half a hole": 539.35, "LAK, whole hole": 538.86}}, "absorption_with_the_defect": {"cross-section_in_Mb_at_every_0.5_eV_from_528_eV": {"r²SCAN, whole hole": "0.00 0.00 0.00 0.00 0.00 0.00 0.00 0.01 0.07 0.24 0.52 0.78 0.85 0.82 0.74 0.70 0.72 0.74 0.84 1.14 1.39 1.21 0.91 0.73 0.61 0.53 0.47 0.45 0.42 0.42 0.40 0.37 0.34 0.31 0.31 0.34 0.38 0.39 0.35 0.32 0.34", "r²SCAN, half a hole": "0.00 0.00 0.00 0.00 0.00 0.00 0.00 0.03 0.13 0.30 0.48 0.57 0.65 0.71 0.74 0.80 0.77 0.70 0.82 1.11 1.40 1.46 1.28 1.07 0.88 0.74 0.69 0.63 0.61 0.58 0.53 0.47 0.41 0.38 0.39 0.42 0.44 0.41 0.37 0.38 0.41", "LAK, whole hole": "0.00 0.00 0.00 0.00 0.00 0.00 0.00 0.01 0.08 0.25 0.52 0.74 0.79 0.78 0.73 0.69 0.69 0.72 0.84 1.15 1.35 1.15 0.85 0.69 0.59 0.52 0.46 0.43 0.40 0.41 0.41 0.37 0.34 0.31 0.29 0.32 0.36 0.38 0.35 0.32 0.33"}, "peaks_in_eV_(and_Mb)": {"r²SCAN, whole hole": "534.0 (0.85), 538.0 (1.39), 546.3 (0.39)", "r²SCAN, half a hole": "535.6 (0.81), 538.3 (1.48), 546.0 (0.44)", "LAK, whole hole": "534.2 (0.79), 538.0 (1.35), 546.4 (0.38)"}, "edge_eV": {"r²SCAN, whole hole": 532.52, "r²SCAN, half a hole": 532.36, "LAK, whole hole": 532.49}, "mean_energy_eV": {"r²SCAN, whole hole": 538.88, "r²SCAN, half a hole": 539.29, "LAK, whole hole": 538.88}}, "change_from_the_perfect_film_eV": {"edge": {"r²SCAN, whole hole": -0.59, "r²SCAN, half a hole": -0.83, "LAK, whole hole": -0.57}, "mean energy": {"r²SCAN, whole hole": 0.02, "r²SCAN, half a hole": -0.06, "LAK, whole hole": 0.02}}, "run_times": ["r²SCAN ground state, with core levels and field gradients, in VASP, 2 runs (179 to 180 atoms): 680 to 764 s each on 16 vCPUs (AMD EPYC, Intel Xeon).", "r²SCAN single point with a core hole, and its absorption at that density, in VASP, 2 runs (179 to 180 atoms): 1,446 to 3,008 s each on 16 vCPUs (AMD EPYC, Intel Xeon).", "r²SCAN single point with half a core hole, and its absorption at that density, in VASP, 2 runs (179 to 180 atoms): 2,171 to 2,710 s each on 16 vCPUs (AMD EPYC).", "LAK single point with a core hole, and its absorption at that density, in VASP, 2 runs (179 to 180 atoms): 1,310 to 1,812 s each on 16 vCPUs (AMD EPYC).", "LAK ground state, with core levels and field gradients, in VASP, 2 runs (179 to 180 atoms): 781 to 895 s each on 16 vCPUs (AMD EPYC)."]}